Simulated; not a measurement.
{"formula": "SnSe", "space_group": "Cmcm", "property": "band gap under pressure", "method": {"name": "r²SCAN+rVV10, from cells of slightly less and more volume with the shape and atoms relaxed, at 0 K", "program": "dft", "known_error": "In our tests of r²SCAN on nine mostly stiff crystals without moments, the gap's dE/d ln V was on average 1.0 eV from the measured one and its dE/dP 7 meV per GPa, though a soft crystal's error per GPa can be many times that."}, "notes": ["Its molecules, chains or layers are only weakly bound to one another, so the modulus, and any slope per GPa, is rough.", "The slopes leave out spin–orbit coupling, which can change them.", "The remaining notes are on the crystal's structure and ground state.", "A real form can lie above another if it is made at high pressure or temperature. DFT can also misrank two forms, as r²SCAN puts rutile above anatase, and hcp Co above bcc."], "caution": "Some of these results are doubtful; see the notes after them.", "values": {"gap_slope_with_pressure_meV_per_GPa": -96.0, "gap_slope_with_log_volume_eV": 3.33, "least_direct_gap_slope_with_log_volume_eV": 2.78, "hydrostatic_bulk_modulus_GPa": 34.7}, "measured": ["Measured on SnSe (GeS-type orthorhombic (Phase I), Pnma): bulk modulus 39.8 GPa (powder, 300 K, EOS fit to synchrotron XRD P-V data)."], "structure": {"cell": {"a": 4.249, "b": 11.787, "c": 4.224}, "sites": [["Sn", "4c", 0, 0.1252, 0.25], ["Se", "4c", 0, 0.3547, 0.25]], "relaxed_in": "r²SCAN+rVV10", "starting_structure": "a calculated one from the Materials Project"}, "ground_state": {"method": "r²SCAN+rVV10", "program": "dft", "energy_above_hull_meV_per_atom": 20, "band_gap_eV": 0.29, "band_gap_with_spin_orbit_eV": 0.26, "magnetic_order": "none"}, "notes_on_the_results": {"notes": ["With 1% less and more volume (steps of 0.01 in ln V), and the shape and atoms relaxed, the pressure changes by +0.36 and −0.34 GPa, which is a bulk modulus of 34.7 GPa. Each 1% of volume changes a by 0.20%, b by 0.53% and c by 0.27%.", "The r²SCAN+rVV10 gap changes by −33 meV when squeezed and by +34 meV when stretched, so dE/d ln V is 3.33 eV and dE/dP is −96.0 meV per GPa.", "The least direct gap changes by −28 meV when squeezed and by +28 meV when stretched, so its dE/d ln V is 2.78 eV and its dE/dP is −80.1 meV per GPa.", "Its elastic constants didn't settle whether the structure is mechanically stable, and these results are for it with its symmetry kept.", "The remaining notes are on the crystal's structure and ground state.", "The crystal lies 20 meV per atom above another structure of this formula, one from the Materials Project in space group Pnma.", "In r²SCAN+rVV10, a gap as narrow as this crystal's is often half the real one, or less."]}, "run_times": {"this_property": ["r²SCAN+rVV10 relaxation in a fixed cell, 2 runs (4 atoms, 420 k-points, 1 step): 24 to 26 s each on 4 vCPUs (AMD EPYC).", "r²SCAN+rVV10 relaxation in a fixed cell, 4 runs (4 atoms, 420 k-points): from 4 s (1 step) to 43 s (3 steps) on 16 vCPUs (AMD EPYC), summing to 92 s.", "r²SCAN+rVV10 single point with band energies, 3 runs (4 atoms): from 10 s (216 k-points, bands at 217 k-points) to 20 s (216 k-points, bands at 205 k-points) on 4 vCPUs (AMD EPYC), summing to 48 s.", "Together these used 31 vCPU-minutes."]}}